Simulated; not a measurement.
{"property": "how strain changes a hop's barrier", "host": "zinc-blende BN", "formula": "BN", "defect": "an interstitial Mn", "symbol": "Mn_i", "method": "Plane-wave PAW DFT, in a supercell of 256 sites with one k-point away from Γ, Gaussian smearing of 0.01 eV and no symmetry, at 0 K and without vibrations, dispersion or spin–orbit coupling. The starts are the lowest form and the highest saddle of the lowest path for long-range travel that a search with elastic bands had found in r²SCAN, without strain and with an older build. r²SCAN relaxed the atoms to 0.005 eV/Å without strain, and to 0.01 at each strain of the series. The saddle, to twice those forces, came from a minimum-mode search that tested its curvature and order once but not its ends, and was mostly followed by relaxations across that mode and our own Newton steps along it. HSE06 and PBEsol each moved the atoms again, without strain. Each method has its own lattice and elastic constants, and its cutoff's middle is 570 eV in r²SCAN, 510 eV in HSE06 and 510 eV in PBEsol. Each relaxed cell was searched for lower electronic states, with an open shell's net spin held. A strained one starts from the unstrained structure and magnetic order, so another form may come lower under strain. Dipoles come from the stress less the perfect supercell's, averaged over the defect's own symmetry. Charged formation energies have Kumagai and Oba's correction, with r²SCAN's static permittivity and its slope in the strain. Their dipoles take the band edge's own slope, in place of the program's estimated offset. A barrier is a plain difference of energies.", "known_error": "This kind missed its check against measurements. The main methods missed five measured migration volumes, all small, by 93% of their mean size on average. Only one was in a host with a gap, germanium, where r²SCAN has the right sign but over twice the size. No saddle's anisotropy was checked. A migration volume can depend on the supercell's size, mostly in oxides and Ge. In r²SCAN a larger supercell changed 13 of 77 migration volumes by over 10% and 0.5 Å³, with a median of 19% among those. Ten of them were among the 32 in oxides, and two among the five in Ge.", "definitions": "Strain and stress are positive in tension. The conventional cell's a lies along x and its b in the plane of x and y, and tensors are listed as xx, yy, zz, yz, xz and xy. The elastic dipole is minus the formation energy's slope in the strain, with the atoms' chemical potentials fixed. The relaxation volume is that energy's slope in the pressure, where 1 Å³ is 6.24 meV/GPa. It's the crystal's change of volume at a fixed number of sites. An atom's listed neighbours are only its nearest, and may leave out bonds that are over about a tenth longer. A charged defect's values depend on where its electrons go, and have the Fermi level tied to the valence band's top unless they name the conduction band. Where a strain splits either edge, dipoles and slopes take its mean. The barrier is the saddle's energy over the lowest form's, which needn't lie beside it, and leaves out the defect's formation. The migration dipole is the saddle's less the mean over the lowest form's orientations, and a positive migration volume means that pressure raises the barrier. Under biaxial strain the crystal is a film on the named plane with a free face, and under uniaxial stress a bar along the named direction with free sides, both by linear elasticity. Slopes are for the printed orientation under each equivalent plane or direction. The series takes at each sign the one that lowers the energy most, as if the defect could turn, and does so for the form and the saddle separately, so it gives the easiest copy of this hop, which needn't be enough for long-range travel. The barrier's slopes hold only while a strain splits the lowest form's orientations by less than kT.", "notes": ["By the search, a change of spin on the way could lower the barrier.", "Another saddle on the path lay within 0.15 eV of this one, and could become the highest under strain.", "This charge needn't be the stable one at a given Fermi level.", "At some strains the program doubted the state or energy of the saddle (changed_orbitals)."], "host_crystal": {"space_group": "F-43m", "a_b_c_Å": {"r²SCAN": [3.61, 3.61, 3.61], "HSE06": [3.596, 3.596, 3.596], "PBEsol": [3.606, 3.606, 3.606]}, "volume_per_atom_Å3": {"r²SCAN": 5.88, "HSE06": 5.81, "PBEsol": 5.86}, "bulk_modulus_GPa": {"r²SCAN": 390, "HSE06": 404, "PBEsol": 386}, "elastic_constants_in_r²SCAN_GPa": {"C11": 823, "C12": 174, "C44": 467}, "band_gap_eV": {"r²SCAN": 5.0, "HSE06": 5.8, "PBEsol": 4.29}, "gap_under_pressure_meV_per_GPa": {"r²SCAN": 3.3, "HSE06": 3.3, "PBEsol": 2.7}}, "lowest_form": {"charge": 2, "net_spin_μB": 1, "structure_in_r²SCAN": {"point_group_within_0.04_Å": "3m", "in_words": "One Mn lies between the sites, with 4 B at 1.82 to 1.86 Å and 6 N at 1.88 to 1.95 Å. The host's other largest moves are B by 0.35 Å, B by 0.33 Å, B by 0.33 Å and B by 0.33 Å. The largest moments, in μB, are 0.69 on Mn.", "nearest_atoms_Å": ["Mn 0.00 0.00 0.00", "B 1.16 -0.79 1.16", "B -0.79 1.16 1.16", "B 1.16 1.16 -0.79", "B -1.07 -1.07 -1.07", "N -1.88 -0.09 -0.09", "N -0.09 -1.88 -0.09", "N -0.09 -0.09 -1.88", "N 1.95 0.07 0.07", "N 0.07 1.95 0.07", "N 0.07 0.08 1.95"]}, "Bader_charges_and_volumes_in_r²SCAN": "Mn +0.86 e and 6.5 Å³; the perfect host's B +2.26 e and 1.5 Å³; the perfect host's N -2.26 e and 10.3 Å³", "elastic_dipole_eV": {"r²SCAN": [37.1, 37.1, 37.1, 14.8, 14.8, 14.8], "HSE06": [38.7, 36.2, 38.7, 6.2, 16.0, 6.2], "PBEsol": [36.0, 36.0, 36.0, 14.9, 14.9, 14.9]}, "relaxation_volume_Å3": {"r²SCAN": 15.2, "HSE06": 15.0, "PBEsol": 14.9}, "relaxation_volume_with_the_Fermi_level_at_the_conduction_band_Å3": {"r²SCAN": 16.3, "HSE06": 16.1, "PBEsol": 15.8}}, "saddle": {"charge": 2, "net_spin_μB": 1, "structure_in_r²SCAN": {"point_group_within_0.04_Å": "m", "in_words": "One Mn lies between the sites, with 1 N at 1.62 Å, 2 B at 1.79 Å, 2 N at 1.92 Å, 2 B at 2.06 to 2.21 Å and 2 N at 2.12 Å. One N has 2 B at 1.44 to 1.48 Å and 1 Mn at 1.62 Å, and lies 0.46 Å from a site of N, which in the perfect crystal has 4 neighbours at a mean 1.56 Å. The host's other largest moves are B by 0.52 Å and B by 0.52 Å. The largest moments, in μB, are 0.90 on Mn.", "nearest_atoms_Å": ["N -0.80 0.09 -0.09", "Mn 0.80 -0.09 0.09", "B -1.40 1.02 -1.02", "B -1.39 -0.86 0.86", "B 0.73 -1.19 -1.32", "B 0.73 1.32 1.19", "N 1.52 -1.86 -0.11", "N 1.52 0.11 1.86", "B 2.53 -0.88 0.88", "N 1.48 1.92 -0.01", "N 1.48 0.01 -1.92", "B 2.43 0.96 -0.96"]}, "Bader_charges_and_volumes_in_r²SCAN": "Mn +0.91 e and 7.0 Å³; N -1.59 e and 8.8 Å³", "elastic_dipole_eV": {"r²SCAN": [44.6, 39.5, 39.5, 17.3, 4.2, -4.2], "HSE06": [45.0, 39.4, 39.4, 17.2, 4.5, -4.5], "PBEsol": [42.8, 37.3, 37.3, 16.3, 5.1, -5.1]}, "relaxation_volume_Å3": {"r²SCAN": 16.9, "HSE06": 16.4, "PBEsol": 16.2}, "relaxation_volume_with_the_Fermi_level_at_the_conduction_band_Å3": {"r²SCAN": 18.0, "HSE06": 17.4, "PBEsol": 17.1}}, "hop": {"largest_moves_between_its_ends": "Mn by (-0.9, -0.5, 0.4) Å", "barrier_eV": {"r²SCAN": 2.78, "HSE06": 2.77, "PBEsol": 2.88}, "migration_dipole_eV": {"r²SCAN": [7.5, 2.4, 2.4, 17.3, 4.2, -4.2], "HSE06": [7.1, 1.5, 1.5, 17.2, 4.5, -4.5], "PBEsol": [6.9, 1.3, 1.3, 16.3, 5.1, -5.1]}, "migration_volume_Å3": {"r²SCAN": 1.7, "HSE06": 1.3, "PBEsol": 1.3}, "slopes_of_the_barrier": {"meV_per_%_of_biaxial_strain": {"(0 0 1), (0 1 0)": {"r²SCAN": -89, "HSE06": -79, "PBEsol": -75}, "(1 0 0)": {"r²SCAN": -16, "HSE06": 1, "PBEsol": 6}}, "meV_per_%_of_strain_under_uniaxial_stress": {"[1 1 0], [1 0 -1]": {"r²SCAN": -3, "HSE06": 5, "PBEsol": 12}, "[1 -1 0], [1 0 1]": {"r²SCAN": -87, "HSE06": -85, "PBEsol": -88}, "[0 1 1]": {"r²SCAN": -180, "HSE06": -170, "PBEsol": -158}, "[0 1 -1]": {"r²SCAN": 164, "HSE06": 171, "PBEsol": 164}}}, "classical_rates_with_an_assumed_prefactor_of_1e13_per_s": {"at_400_°C": {"log10_of_hops_per_s": {"r²SCAN": -7.8, "HSE06": -7.8, "PBEsol": -8.5}, "factor_at_1_GPa_of_pressure": {"r²SCAN": 0.83, "HSE06": 0.87, "PBEsol": 0.87}, "range_of_the_methods_in_decades": 0.8}}}, "agreement_of_the_methods": "Each of the defect's volumes and slopes has 3 methods. Of the 11 that aren't close to zero, they differ on the sign of 2 (the biaxial slope for the barrier on (1 0 0) and the uniaxial slope for the barrier on [1 1 0]), and their range is a median 5% of the largest size.", "series_in_r²SCAN": {"hydrostatic_pressure": {"volume_change_%": [-1.5, 0.0, 1.5], "pressure_GPa": [6.04, 0.0, -5.69], "lowest_form": {"mean_distance_from_Mn_to_its_4_nearest_B_Å": [1.818, 1.828, 1.839]}, "saddle": {"mean_distance_from_Mn_to_its_1_nearest_N_Å": [1.613, 1.619, 1.626]}, "barrier_eV": [2.844, 2.781, 2.72]}, "biaxial_strain_on_(0 0 1)_unless_another_is_named": {"strain_%": [-2.0, -1.0, 0.0, 1.0, 2.0], "stress_GPa": [-19.91, -9.59, 0.0, 8.9, 17.17], "volume_change_per_unit_strain": 1.58, "lowest_form": {"mean_distance_from_Mn_to_its_4_nearest_B_Å": [1.804, 1.817, 1.828, 1.84, 1.851]}, "saddle": {"plane": ["(1 0 0)", "(1 0 0)", null, "(0 0 1)", "(0 0 1)"], "mean_distance_from_Mn_to_its_1_nearest_N_Å": [1.62, 1.62, 1.619, 1.628, 1.638]}, "barrier_eV": [2.805, 2.795, 2.781, 2.678, 2.559]}, "uniaxial_stress_along_[1 1 0]_unless_another_is_named": {"strain_%": [-1.0, 0.0, 1.0], "stress_GPa": [-9.6, 0.0, 8.99], "volume_change_per_unit_strain": 0.79, "lowest_form": {"direction": ["[1 -1 0]", null, "[1 1 0]"], "mean_distance_from_Mn_to_its_4_nearest_B_Å": [1.83, 1.828, 1.841]}, "saddle": {"direction": ["[0 1 -1]", null, "[0 1 1]"], "mean_distance_from_Mn_to_its_1_nearest_N_Å": [1.621, 1.619, 1.62]}, "barrier_eV": [2.766, 2.781, 2.758]}}, "run_times": ["r²SCAN relaxation and search for lower states of the perfect supercell, in the DFT code (256 atoms): 100 s on 8 vCPUs (AMD EPYC).", "r²SCAN relaxation and search for lower states, in the DFT code (257 atoms): 306 s on 8 vCPUs (AMD EPYC 9755).", "r²SCAN relaxations and searches for lower states under strain of the perfect supercell, in the DFT code, 7 runs (256 atoms): 153 to 431 s each on 8 vCPUs (AMD EPYC).", "r²SCAN relaxations and searches for lower states under strain, in the DFT code (257 atoms): 2,110 s on 8 vCPUs (AMD EPYC 9755).", "r²SCAN saddle search and search for lower states, in the DFT code (257 atoms): 4,376 s on 8 vCPUs (AMD EPYC 9755).", "r²SCAN saddle searches and searches for lower states under strain, in the DFT code (257 atoms): 18,123 s on 8 vCPUs (AMD EPYC 9755).", "HSE06 relaxation and search for lower states of the perfect supercell, in the DFT code (256 atoms): 29 s on one H200.", "HSE06 relaxation and search for lower states, in the DFT code (257 atoms): 55 s on one H100.", "HSE06 saddle search and search for lower states, in the DFT code (257 atoms): 39 s on one H100.", "PBEsol relaxation and search for lower states of the perfect supercell, in the DFT code (256 atoms): 63 s on 8 vCPUs (AMD EPYC).", "PBEsol relaxation and search for lower states, in the DFT code (257 atoms): 193 s on 8 vCPUs (AMD EPYC 9755).", "PBEsol saddle search and search for lower states, in the DFT code (257 atoms): 338 s on 8 vCPUs (AMD EPYC 9755)."]}